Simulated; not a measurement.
{"formula": "Cs2Ac2ZrSe6", "space_group": "C2/m", "property": "point defect", "of": {"defect": "Cs on Ac's site"}, "method": {"name": "r²SCAN+rVV10 supercell at one k-point, searched from several starting structures in PBEsol, corrected for its size, and set against HSE06's band edges", "program": "VASP 6.6.1, with our DFT code for the band edges and the permittivity, and pydefect 0.10.1 for the correction", "known_error": "This sort of defect wasn't checked systematically, but donors' levels deeper than 0.1 eV were 0.4 eV from measured ones on average, and anion vacancies' 0.6 eV; formation energies were 0.5 eV off for Schottky and Frenkel pairs, nearly all in halides, and a like calculation of neutral oxygen vacancies was 0.8 eV off."}, "notes": ["Charges from +2 to −2 were calculated, in a supercell of 55 atoms whose images lie 12.9 Å apart. There, at one mean-value k-point, away from Γ, VASP relaxed 16 defect structures with PBEsol, and then, with r²SCAN+rVV10, the best at each charge that the defect held. A relaxation stops, often at its first step in the second functional, once it is predicted to gain under 4 meV more in the first or 8 meV in the second, and that gain is counted. One that runs out of steps may have up to 50 meV left. The size correction (after Kumagai and Oba) uses a static permittivity of 6.8 to 16.9 by axis.", "The remaining notes are on the crystal's structure and ground state.", "The gap in r²SCAN+rVV10 is typically 20 to 30% too narrow, by our tests.", "With spin–orbit coupling a gap in r²SCAN+rVV10 is usually too narrow, so it needn't be nearer the real one than the gap without."], "caution": "Some of these results are doubtful; see the notes after them.", "values": {"host_band_gap_eV": 2.68, "stable_charges": [2, 0, -2], "further_charges_may_be_stable": true, "transition_levels": [{"charges": "+2/0", "above_valence_band_eV": 0.47, "below_conduction_band_eV": 2.21}, {"charges": "0/-2", "above_valence_band_eV": 1.03, "below_conduction_band_eV": 1.65}], "formation_energy_with_fermi_level_at_valence_band_top_eV": {"+2": 1.04, "+1": 1.58, "0": 1.99, "-1": 3.1, "-2": 4.05}, "formation_energy_with_fermi_level_in_mid_gap_eV": 1.37, "growth_for_these_energies": {"favours_the_defect": "most", "chemical_potentials_from_elements_at_0_K_eV": {"Cs": -2.18, "Ac": -5.29}, "in_equilibrium_with": ["the phases into which the crystal would decompose, in its place", "solid CsAcSe₂ from Alexandria", "solid Ac₂ZrSe₅ (structure by analogy)", "solid Cs₂ZrSe₃ from the Materials Project", "solid AcSe₂ (structure by analogy)"]}, "opposite_growth": {"chemical_potentials_from_elements_at_0_K_eV": {"Cs": -1.57, "Ac": -3.44}, "in_equilibrium_with": ["the phases into which the crystal would decompose, in its place", "solid CsAcSe₂ from Alexandria", "solid Ac₂ZrSe₅ (structure by analogy)", "solid Cs₂ZrSe₃ from the Materials Project", "solid CsZr₂Se₄ from our own calculations"], "adds_to_formation_energy_eV": 1.24}, "capture_of_a_carrier": {"charge_before": 0, "captures": "electron", "zero_phonon_line_eV": 1.56, "relaxation_energy_eV": 1.2, "mean_phonon_energy_meV": 23, "huang_rhys_factor": 52.4, "classical_barrier_to_nonradiative_capture_eV": 0.03, "emission_peak_if_radiative_eV": null, "emission_width_at_300_K_eV": null}}, "structure": {"cell": {"a": 7.598, "b": 12.943, "c": 8.81, "beta": 107.26}, "sites": [["Cs", "4g", 0, 0.174, 0], ["Ac", "4h", 0, 0.334, 0.5], ["Zr", "2c", 0, 0, 0.5], ["Se", "4i", 0.2288, 0, 0.3124], ["Se", "8j", 0.2149, 0.149, 0.6884]], "relaxed_in": "r²SCAN+rVV10", "starting_structure": "a calculated one from the Alexandria database"}, "ground_state": {"method": "r²SCAN+rVV10", "program": "our DFT code", "energy_above_hull_meV_per_atom": 68, "magnetic_order": "none"}, "notes_on_the_results": {"notes": ["Aligned by the mean electrostatic potential, HSE06's valence-band top lies 0.27 eV below r²SCAN+rVV10's, and its conduction-band bottom 0.23 eV above r²SCAN+rVV10's, whose gap is 2.18 eV with the supercell's settings. These values leave out spin–orbit coupling, which narrows the ground state's gap by 0.14 eV. Unless it is said below, a deep level stays put while those edges move, so its depth changes by that edge's shift.", "The level (+2/0) takes more than one electron at once, but there the charge +1 lies 0.07 eV higher, so near that a negative U isn't shown. The level (0/−2) takes more than one electron at once, but there the charge −1 lies 0.09 eV higher, so near that a negative U isn't shown.", "At a charge of −2, it has 6 Se at 3.35 to 3.42 Å, where Ac had 6 Se at 3.10 Å. At a charge of 0, it has 6 Se at 3.34 to 3.63 Å, where Ac had 6 Se at 3.10 Å, and lies 0.7 Å off the site, and one Se atom has moved 1.2 Å away from the defect's site, and two Se have formed a bond of 2.39 Å. At a charge of +2, it has 6 Se at 3.40 to 3.76 Å and 1 Cs at 4.14 Å, where Ac had 6 Se at 3.10 Å, and lies 0.9 Å off the site, and 2 Se atoms have moved 1.1 Å away from the defect's site, and two Se have formed a bond of 2.38 Å.", "These energies put the crystal 68 meV per atom above its competing phases of other formulas, so it is taken as level with them, which narrows the chemical potentials' range or fixes them.", "At a charge of 0 the defect can capture an electron from the conduction-band bottom, which frees 1.56 eV. The atoms then move, by 6.8 amu^½ Å in mass-weighted distance, and give 1.20 eV to phonons, so the emission peaks at 0.36 eV. Of that relaxation, 0.16 eV is the correction for the cell's size, mostly for the ions' polarisation beyond it. The motion and its forces are only those within the cell. By the forces that set off that motion, the phonons' mean energy is 23 meV, and so the Huang–Rhys factor is 52. That makes the band 0.39 eV wide at half its height in the cold, and 0.61 eV at 300 K. The two states' parabolas cross 0.03 eV up, which is the classical barrier to capture without light. Any error in HSE06's gap passes into these energies. This capture is at the level (0/−1), 1.12 eV above the valence-band top and 1.56 eV below the conduction-band bottom. That isn't among the levels above, since the state at a charge of −1 misses being stable by 0.09 eV where it comes nearest. In that state, with one unpaired electron and 82% of the atoms' spin on two Se, it has 6 Se at 3.32 to 3.52 Å, where Ac had 6 Se at 3.10 Å, and lies 0.5 Å off the site, and one Se atom has moved 0.9 Å away from the defect's site. Stiff modes rule the phonons' mean energy, so the Huang–Rhys factor is a lower bound. By these energies so much of what the capture frees goes to phonons that it would hardly give light, so its peak and width are only for information. In our tests in GaN, this method's emission peaks were 0.15 to 0.9 eV too low.", "With the Fermi level less than 0.66 eV below the conduction-band bottom its energy is below zero, so it would form until it had pushed the Fermi level back. No growth is in equilibrium with so unstable a crystal. Its own atoms' chemical potentials are on average 0.07 eV higher than those that are used, and one element's may be many times that, which would shift the formation energies, but not the levels.", "This Cs has no valence electron left to give once the defect's charge is −2, so at 0 and +2 the further holes are on the host's atoms. Only the nearest neighbours are listed, so longer bonds may be left out. HSE06 often makes so wide a gap too narrow, by a few tenths of an eV or, in the widest, by over 2 eV, so levels may lie further from one edge or both than is given, and one just inside the true gap may be missed. The edges' error also passes into the formation energies of charged states, and of those with a shallow or localised carrier."]}, "run_times": {"this_property": ["Our DFT code, r²SCAN single point, 2 runs (11 atoms): 26 s (3×3×3 k-mesh) and 26 s (100 k-points) on 4 vCPUs.", "Our DFT code, r²SCAN single point with band energies (11 atoms, 3×3×3 k-mesh, bands at 77 k-points): 9 s on 16 vCPUs (AMD EPYC).", "Our DFT code, r²SCAN single point with band energies, 2 runs (11 atoms): 16 s (3×3×3 k-mesh, bands at 10 k-points) and 47 s (48 k-points, bands at 4 k-points) on 4 vCPUs.", "Our DFT code, HSE06 single point with band energies (11 atoms, 3×3×3 k-mesh, bands at 3 k-points): 99 s on 32 vCPUs (AMD EPYC).", "Our DFT code, r²SCAN DFPT Γ-point phonons, permittivity and Born charges with their ground state (11 atoms, 45 k-points, 144-point k-mesh for the field's response in a reduced basis): 19 min on 16 vCPUs (Intel Xeon).", "pydefect, finite-size charge corrections, 19 runs: 2 to 3 s each on 4 vCPUs (AMD EPYC), summing to 44 s.", "Its runs, timed or not, include those on the perfect crystal, and any on an element, but not those behind its hull of competing phases."]}}